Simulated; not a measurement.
{"formula": "CaGaSn2", "space_group": "P4/mmm", "property": "orbital make-up of the electronic states", "method": {"name": "r²SCAN, with Löwdin's projections of the states", "program": "our DFT code", "known_error": "In our tests on 61 crystals, our DFT code and VASP agreed within 0.05 eV on a centre and 1 point on a share nine times in ten, but another choice of orbitals often changes a share by 10 to 60% of itself, and typically moves a centre by 0.1 eV, or by 0.3 for an early metal's d and 0.7 for a metal's p."}, "notes": ["Our DFT code projects the states on free atoms' orbitals, made orthogonal by Löwdin's method, and our own script averages over energy, so counts and shares are approximate.", "A shell's centre is the mean energy of the middle 80% of its filled states, over all its element's atoms, and its marks are the means around their 10% and 90% points. Its count includes its share of the bonds, so a formally empty shell has one too.", "Energies are from the Fermi level, and states are counted down to −17 eV. A shell may have gaps between its marks, so its centre is a mean and needn't be a level. Weight in a distant band can pull a mark far out, and the centre too.", "Densities of states are of both spins, and are converged to about 5%, except beside narrow peaks and in dips. Those at the Fermi level are averaged over about 0.1 eV, so beside a steep edge they take in its tail.", "The rest of the states lies in shells that aren't named, such as most elements' outer s, or in no orbital, as between the atoms. Most metals' empty p shells aren't projected on, so their neighbours' counts and shares take in part of that weight.", "The empty d shell of Ca is projected on for the shares, and not for the counts.", "The d shell of Ca is wide enough to take in part of the neighbours' states, so its weight at the Fermi level can be too high.", "These states are calculated without spin–orbit coupling, which would split Sn 5p.", "The remaining notes are on the crystal's structure and ground state.", "r²SCAN puts grey tin, the reference for Sn, about 0.1 eV per atom too far below white tin, the metal (against the real difference in Mehl et al., arXiv:2010.07168). So a metal's formation energy can be about 0.1 eV too high for each Sn atom, as our fit to measured intermetallics also finds, with a wide scatter. That changes its energy above the hull only where elemental Sn is a competing phase."], "values": {"filled_shells": {"Ga 4s": {"electrons_per_atom": 1.6, "centre_eV": -5.2, "lower_mark_eV": -8.2, "upper_mark_eV": -1.1}, "Ga 4p": {"electrons_per_atom": 2.0, "centre_eV": -2.95, "lower_mark_eV": -8.2, "upper_mark_eV": -0.7}, "Sn 5s": {"electrons_per_atom": 1.6, "centre_eV": -6.96, "lower_mark_eV": -9.7, "upper_mark_eV": -2.5}, "Sn 5p": {"electrons_per_atom": 2.7, "centre_eV": -2.81, "lower_mark_eV": -7.3, "upper_mark_eV": -0.6}}, "states_at_the_fermi_level_per_eV_per_atom": 0.41, "mean_states_per_eV_per_atom_in_ranges_from_the_fermi_level": {"−1.5 to 0 eV": 0.46, "−0.3 to 0 eV": 0.35, "0 to 0.3 eV": 0.49, "0 to 1.5 eV": 0.42}, "shares_at_the_fermi_level_percent": {"Sn 5p": 47, "Ga 4p": 17, "Ca 3d": 17, "Sn 5s": 9, "Ga 4s": 7, "the rest": 4}, "states_at_the_fermi_level_per_eV_per_atom_of_its_element": {"Ca 3d": 0.28, "Ga 4s": 0.11, "Ga 4p": 0.28, "Sn 5s": 0.071, "Sn 5p": 0.38}}, "structure": {"cell": {"a": 4.515, "c": 4.817}, "sites": [["Ca", "1a", 0, 0, 0], ["Ga", "1c", 0.5, 0.5, 0], ["Sn", "2e", 0, 0.5, 0.5]], "relaxed_in": "r²SCAN", "starting_structure": "a calculated one from the Alexandria database"}, "ground_state": {"method": "r²SCAN", "program": "our DFT code", "energy_above_hull_meV_per_atom": 114, "magnetic_order": "none"}, "notes_on_the_results": {"notes": ["Within 1.5 eV of the Fermi level the density of states, per eV and atom and averaged over about 0.1 eV, is highest (0.67) at +1.20 eV. Within 1.5 eV of the Fermi level it is lowest (0.22) at +0.70 eV."]}, "run_times": {"this_property": ["Our DFT code, r²SCAN single point with density of states, 2 runs (4 atoms, 8×8×8 k-mesh, 3,150-point k-mesh for the density of states): 20 to 21 s each on 4 vCPUs (AMD EPYC).", "Of these, the runs added for the analysis of the shells (methods run: r²SCAN) used 84 vCPU-seconds.", "Of these, the runs added for the analysis of the Fermi level (methods run: r²SCAN) used 80 vCPU-seconds.", "A calculation may also rest on runs that weren't added for it."]}}